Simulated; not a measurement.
{"subject": "Segregation of W in place of Si to the (211) twin boundary of WSi2 (C11b)", "series": ["Guests in place of Si at the (211) twin boundary of WSi2 (C11b), in which the guest changes", "W in place of Si at the grain boundaries of WSi2 (C11b), in which the boundary changes"], "method": "Plane-wave PAW r²SCAN, at a cutoff of 330 eV, with no spin–orbit coupling, zero-point energy or entropy. The periodic cell has 162 sites and one guest for every 0.85 nm² of the boundary, 8.4 Å from its images. Its size is fixed, and its second boundary, whose atoms are held, is 12.9 Å away. The learned potential PET-MAD proposed forms at the boundary from 47 starts. r²SCAN relaxed 4 of those forms, mostly the likeliest to be lowest. The perfect crystal, in a cell of 81 sites, was searched likewise. A guest beside a vacancy wasn't tried, and a large one may lie lower there. Relaxations ran to 0.015 eV/Å, looser than the program's default, on 4 k-points with a Gaussian smearing of 0.25 eV. Each energy is a single point on 27 k-points, at a smearing of 0.15 eV, with a search for lower electronic states, extrapolated to no smearing. In those the program solves a few k-points and interpolates to the rest, which isn't its default, and the search's trials take a coarser mesh. The other cells' meshes are about as dense. The other methods are such single points on r²SCAN's lowest structures, scaled to their own volume of WSi2: PBEsol (330 eV, lengths × 0.9988) and RPBE (330 eV, lengths × 1.011). Neighbours are an element's atoms up to 1.25 times as far as its nearest. A segregation energy is a form's energy less that of the guest's lowest form in the perfect crystal, so a negative one means that the boundary binds it. The perfect crystal's lowest form was also relaxed in r²SCAN in a cell of 432 sites. That changes its lowest energy by -0.16 eV in r²SCAN, -0.10 eV in PBEsol and -0.10 eV in RPBE, and the segregation energies count from there. Whether the guest would dissolve or precipitate isn't tested.", "known_errors": "In our tests on 6 cases in conducting compounds, twice the area moved the lowest segregation energy by 0.03 eV on average (3% of the mean size, and at most 0.05 eV), and the change in the work of separation by 0.02 eV on average (2% of the mean size, and at most 0.03 eV). Harder searches on other potentials found a form over 0.05 eV lower, in the bulk or at the boundary, in 1 of 20 random cases, and on the faces in 1 of 20. The wider cells were of NiAl, RuAl and TiN, the searches were in those, ZrN and TaN, and neither had a silicide or an antisite. In MoSi2 and WSi2 a defect's energy can converge slowly with the cell's size. So a weak binding's sign may differ at a lower coverage. ", "lab_check": "Too few measurements could be compared to pass or fail our segregation energies in conducting compounds. Against the only one, a loosely measured free energy in NiAl, r²SCAN bound the guest too strongly, by 438% of the measured size.", "clean_boundary": {"method": "r²SCAN", "crystal": "C11b", "disorientation_deg": 42.16, "energy_J_m2": 1.596, "excess_volume_A": 0.22, "work_of_separation_J_m2": 3.33, "roomiest_hole_radius_A": 2.23, "roomiest_hole_radius_in_the_bulk_A": 1.74, "repeat_in_coincidence_cells": 1, "found_by": "A search of 1,173 trials on interatomic potentials, ranked by the learned PET-MAD, varied the grains' slide, the boundary's number of atoms and its repeat, at the crystal's composition. r²SCAN relaxed the lowest candidates, and this is the lowest of those that ended soundly, or the simplest that ties with it."}, "in_the_perfect_crystal": [{"form": "in place of Si", "r²SCAN": {"site_without_the_guest": {"neighbours": "9 Si at a mean 2.88 Å and 5 W at a mean 2.61 Å", "Voronoi_volume_A3": 13.4}, "guest_to_neighbours_A": {"Si": [2.6, 2.65, 2.67, 2.67, 2.7, 3.16, 3.16, 3.24, 3.24], "W": [2.61, 2.62, 2.64, 2.64, 2.67]}, "guest_Voronoi_volume_A3": 13.9, "largest_move_of_the_host_A": 0.06, "guest_Bader_charge_e": 0.38}}], "at_the_boundary": [{"form": "in place of Si, on the plane (the roomiest site)", "such_places_per_nm2": 3.51, "r²SCAN": {"site_without_the_guest": {"neighbours": "7 Si at a mean 2.82 Å and 6 W at a mean 2.87 Å", "Voronoi_volume_A3": 15.3}, "guest_to_neighbours_A": {"Si": [2.61, 2.68, 2.68, 2.73, 2.73, 3.16, 3.16], "W": [2.66, 2.66, 2.68, 2.77, 3.17, 3.17]}, "guest_Voronoi_volume_A3": 15.4, "largest_move_of_the_host_A": 0.05, "guest_Bader_charge_e": 0.41, "segregation_energy_eV": -3.24}}, {"form": "in place of Si, on the plane (the tightest site)", "such_places_per_nm2": 3.51, "r²SCAN": {"site_without_the_guest": {"neighbours": "5 Si at a mean 2.59 Å and 4 W at a mean 2.48 Å", "Voronoi_volume_A3": 13.2}, "guest_off_that_site_A": 0.53, "guest_to_neighbours_A": {"Si": [2.35, 2.56, 2.56, 2.62, 2.62], "W": [2.49, 2.52, 2.84, 2.84]}, "guest_Voronoi_volume_A3": 14.1, "largest_move_of_the_host_A": 0.35, "guest_Bader_charge_e": 0.03, "segregation_energy_eV": -1.79}}, {"form": "in place of Si, 1.2 Å from the plane", "such_places_per_nm2": 7.02, "r²SCAN": {"site_without_the_guest": {"neighbours": "5 Si at a mean 2.59 Å and 4 W at a mean 2.59 Å", "Voronoi_volume_A3": 13.9}, "guest_off_that_site_A": 0.56, "guest_to_neighbours_A": {"Si": [2.28, 2.6, 2.63, 2.69], "W": [2.6, 2.69, 2.83, 2.91]}, "guest_Voronoi_volume_A3": 14.9, "largest_move_of_the_host_A": 0.26, "guest_Bader_charge_e": -0.06, "segregation_energy_eV": -1.65}}, {"form": "in place of Si, 2.0 Å from the plane", "such_places_per_nm2": 7.02, "r²SCAN": {"site_without_the_guest": {"neighbours": "8 Si at a mean 2.84 Å and 5 W at a mean 2.64 Å", "Voronoi_volume_A3": 13.9}, "guest_off_that_site_A": 0.62, "guest_to_neighbours_A": {"Si": [2.52, 2.59, 2.67, 2.7, 2.76, 2.8, 3.06], "W": [2.57, 2.6, 2.72, 2.89]}, "guest_Voronoi_volume_A3": 14.8, "largest_move_of_the_host_A": 0.29, "guest_Bader_charge_e": 0.32, "segregation_energy_eV": -1.44}}], "lowest_form": {"segregation_energy_eV": {"r²SCAN": -3.24, "PBEsol": -3.13, "RPBE": -2.98}, "agreement": "The methods agree on the sign. In r²SCAN, PBEsol and RPBE the boundary binds the guest. They span 0.26 eV, or 8% of the largest."}, "cohesion": {"method": "The cell is parted at the weakest cut that was found for the clean boundary (others may be as weak) by 13 Å of vacuum, with a dipole correction, and relaxed. The change in the work of separation is the guest's energy on the faces less that in its lowest form at the boundary (Rice and Wang's measure), so a positive one strengthens it and a negative one embrittles it. This is ideal brittle parting, with no plasticity, and it matters only as far as the guest gathers there. r²SCAN relaxed 3 of the potential's forms on the faces.", "lab_check": "Too few measurements could be compared to pass or fail our changes to cohesion in conducting compounds. r²SCAN had the right sign for 0 of 2 guests that mechanical tests find to strengthen NiAl's boundaries, or for 2 of 2 with the guest left where the cut finds it. No other compound was checked.", "with_the_guest_in_its_lowest_form_on_or_just_under_either_face": {"form": "in place of Si, 0.8 Å beneath the outermost plane of a face that ends in Si, though open to the vacuum", "r²SCAN": {"site_without_the_guest": {"neighbours": "4 Si at a mean 2.59 Å and 4 W at a mean 2.61 Å"}, "guest_off_that_site_A": 0.62, "guest_to_neighbours_A": {"Si": [2.63, 2.63, 2.68, 2.71, 3.06], "W": [2.66, 2.66, 2.71, 3.15]}, "largest_move_of_the_host_A": 0.27, "guest_Bader_charge_e": 0.37, "change_in_work_function_eV": 0.1, "segregation_energy_eV": -2.88}, "change_in_work_of_separation_eV_per_guest": {"r²SCAN": 0.36, "PBEsol": 0.31, "RPBE": 0.31}, "at_this_coverage": {"r²SCAN": {"J_m2": 0.07, "percent_of_the_clean_work": 2.0}}, "agreement": "The methods agree on the sign. In r²SCAN, PBEsol and RPBE it raises the work of separation of the boundary. They span 0.05 eV, or 14% of the largest."}, "with_the_guest_left_where_that_cut_finds_it": {"form": "in place of Si, 0.7 Å beneath the outermost plane of a face that ends in Si, though open to the vacuum", "r²SCAN": {"site_without_the_guest": {"neighbours": "4 Si at a mean 2.55 Å and 4 W at a mean 2.62 Å"}, "guest_to_neighbours_A": {"Si": [2.54, 2.56, 2.6, 2.74], "W": [2.61, 2.61, 2.68, 2.74]}, "largest_move_of_the_host_A": 0.16, "guest_Bader_charge_e": 0.3, "change_in_work_function_eV": 0.14, "segregation_energy_eV": -2.49}, "change_in_work_of_separation_eV_per_guest": {"r²SCAN": 0.75, "PBEsol": 0.67, "RPBE": 0.67}, "at_this_coverage": {"r²SCAN": {"J_m2": 0.14, "percent_of_the_clean_work": 4.2}}, "agreement": "The methods agree on the sign. In r²SCAN, PBEsol and RPBE it raises the work of this parting, which isn't the easiest. They span 0.08 eV, or 11% of the largest."}}, "structure": {"about": "The lowest form at the boundary, relaxed in r²SCAN, in Å, from the guest outwards. The boundary is normal to z.", "cell": [[9.336, 3.967, 0.0], [-2.873, 7.935, 0.0], [0.0, 0.0, 25.862]], "atoms": "W 0.00 0.00 0.00; Si 2.24 -1.34 0.00; W -1.91 0.99 -1.57; W -1.91 0.99 1.57; Si 0.31 2.37 -1.22; Si 0.31 2.37 1.22; W 2.42 1.17 0.00; Si -1.83 -1.59 -1.25; Si -1.83 -1.59 1.25; W 0.20 -2.77 0.00; Si 0.98 -1.80 -2.40; Si 0.98 -1.80 2.40; W 1.02 0.71 2.92; W 1.02 0.71 -2.92; Si -1.12 -0.66 -3.45; Si -1.12 -0.66 3.45; Si 3.19 -0.41 2.01; Si 3.19 -0.41 -2.01; Si -2.86 2.67 0.00; Si 2.13 3.90 0.00; Si -1.14 1.88 -3.88; Si -1.14 1.88 3.88; Si -1.87 3.57 -2.01; Si -1.87 3.57 2.01; Si -4.03 -0.39 -2.01; Si -4.03 -0.39 2.01; Si 3.14 2.15 2.45; Si 3.14 2.15 -2.45; W -1.12 -3.22 -2.97; W -1.12 -3.22 2.97; Si -2.19 -4.01 0.00; W 3.15 -3.02 1.57; W 3.15 -3.02 -1.57; Si 1.04 3.30 -3.44; Si 1.04 3.30 3.44; W -4.79 1.18 0.00; Si 4.37 2.66 0.00; Si 1.74 -0.93 -4.83; Si 1.74 -0.93 4.83; Si -4.07 2.16 -2.46; Si -4.07 2.16 2.46; W -4.00 -2.98 -1.58; W -4.00 -2.98 1.58; W -3.29 0.49 -4.34; W -3.29 0.49 4.34; Si -3.30 -2.08 -3.88; Si -3.30 -2.08 3.88; Si 5.34 -1.60 1.19; Si 5.34 -1.60 -1.19; W -0.41 0.22 -5.76; W -0.41 0.22 5.76; Si -0.42 -2.35 -5.27; Si 1.74 1.61 -5.29; Si -0.42 -2.36 5.28; Si 1.74 1.61 5.29; W 1.74 -3.49 -4.35; W 1.74 -3.49 4.35; W 3.88 0.49 4.34; W 3.89 0.49 -4.34; Si 3.88 -2.09 3.86; Si 3.88 -2.09 -3.86; W 3.17 4.71 2.96; W 3.17 4.71 -2.96; Si -3.28 3.04 -4.85; Si -3.28 3.04 4.85; Si -3.27 -4.62 -3.42; Si -3.27 -4.62 3.42; Si -0.42 2.79 -6.24; Si -0.42 2.79 6.24; Si -2.57 -1.18 -6.24; Si -2.57 -1.18 6.24; Si 3.89 3.04 -4.84; Si 3.89 3.04 4.84; Si -2.57 1.36 -6.70; Si -2.57 1.36 6.70; W 1.73 4.19 -5.77; W 1.73 4.19 5.77; W -2.58 -3.75 -5.77; W -2.58 -3.75 5.77; W 2.46 -0.04 -7.16; W 2.46 -0.04 7.16; Si 2.45 -2.61 -6.70; Si 2.45 -2.61 6.70; Si -5.46 1.61 -5.27; Si -5.46 1.61 5.27; Si 0.31 -1.44 -7.67; Si 0.31 -1.44 7.67; Si 4.61 -1.18 -6.24; Si 4.61 -1.18 6.24; Si 0.30 1.11 -8.10; Si 0.30 1.11 8.10; W 0.30 -4.01 -7.17; W 0.30 -4.01 7.17; Si 4.61 1.36 -6.70; Si 4.61 1.36 6.70; Si 2.46 2.53 -7.67; Si 2.46 2.53 7.67; W -4.72 -0.04 -7.16; W -4.72 -0.04 7.16; Si -1.86 -2.86 -8.09; Si -1.86 -2.86 8.10; W -1.85 -0.31 -8.59; W -1.85 -0.31 8.59; W 0.30 3.66 -8.59; W 0.30 3.66 8.59; Si -4.72 2.53 -7.67; Si -4.72 2.53 7.67; Si -1.85 2.26 -9.07; Si -1.85 2.26 9.07; Si 3.18 -1.71 -9.07; Si 3.18 -1.71 9.07; Si 2.45 5.07 -8.09; Si 2.45 5.07 8.09; W 1.01 -0.57 -9.97; W 1.01 -0.57 9.97; Si 3.15 0.83 -9.51; Si 3.15 0.83 9.51; Si -4.00 -1.70 -9.07; Si -4.00 -1.70 9.07; Si 1.00 -3.14 -9.51; Si 1.00 -3.14 9.51; W 5.33 -0.31 -8.59; W 5.33 -0.31 8.59; Si -4.03 0.83 -9.51; Si -4.03 0.83 9.51; Si -1.10 -1.97 -10.49; Si -1.10 -1.97 10.49; Si 1.06 1.99 -10.49; Si 1.06 1.99 10.49; W 3.16 3.40 -9.97; W 3.16 3.40 9.97; Si -1.12 0.57 -10.94; Si -1.12 0.57 10.94; W -1.15 -4.53 -9.97; W -1.15 -4.53 9.97; W -1.12 3.17 -11.36; W -1.12 3.17 11.36; W -3.27 -0.80 -11.36; W -3.27 -0.80 11.36; Si 1.03 4.54 -10.94; Si 1.03 4.54 10.94; Si -3.27 -3.40 -10.94; Si -3.27 -3.40 10.94; W 3.91 -0.80 -11.36; W 3.91 -0.80 11.36; Si 1.72 -2.19 -11.72; Si 1.72 -2.19 11.72; Si 6.08 -1.97 -10.49; Si 6.08 -1.97 10.49; Si -3.30 1.78 -11.72; Si -3.30 1.78 11.72; Si 3.88 1.78 -11.72; Si 3.88 1.78 11.72; W -0.33 -0.99 -12.93; Si -0.16 1.50 -12.93; Si 2.07 0.23 -12.93; Si -2.31 -2.47 -12.93; W 1.82 2.97 -12.93; Si -0.08 -3.74 -12.93; Si -5.11 0.23 -12.93; Si 4.87 -2.47 -12.93; W -2.49 -4.96 -12.93"}, "run_times": ["relaxations with the learned potential PET-MAD, which propose the guest's sites, 3 runs (81 to 162 atoms): 35 to 480 s each on 16 vCPUs (AMD EPYC, Intel Xeon).", "r²SCAN relaxation, 14 runs (81 to 162 atoms): 54 to 297 s each on 8 vCPUs (AMD EPYC).", "r²SCAN single point, with a search for lower electronic states, in the DFT code, 4 runs (81 atoms): 194 to 256 s each on 8 vCPUs (AMD EPYC).", "PBEsol stresses of the perfect crystal, for its lattice, in the DFT code (3 atoms): 22 s on 16 vCPUs (AMD EPYC).", "PBEsol single point, with a search for lower electronic states, in the DFT code, 4 runs (81 atoms): 87 to 151 s each on 8 vCPUs (AMD EPYC).", "RPBE stresses of the perfect crystal, for its lattice, in the DFT code (3 atoms): 25 s on 16 vCPUs (AMD EPYC).", "RPBE single point, with a search for lower electronic states, in the DFT code, 4 runs (81 atoms): 119 to 165 s each on 8 vCPUs (AMD EPYC).", "r²SCAN single point, with a search for lower electronic states, in the DFT code, 4 runs (162 to 432 atoms): 28 to 51 s each on one H100.", "r²SCAN single point, with a search for lower electronic states, in the DFT code, 6 runs (162 atoms): 25 to 48 s each on one H200.", "PBEsol single point, with a search for lower electronic states, in the DFT code, 4 runs (162 atoms): 17 to 25 s each on one H200.", "RPBE single point, with a search for lower electronic states, in the DFT code, 6 runs (162 to 432 atoms): 19 to 31 s each on one H100.", "PBEsol single point, with a search for lower electronic states, in the DFT code, 3 runs (162 to 432 atoms): 22 to 29 s each on one H100.", "RPBE single point, with a search for lower electronic states, in the DFT code (162 atoms): 23 s on one H200.", "r²SCAN relaxation (432 atoms): 17 s on one H100."]}